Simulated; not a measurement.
{"formula": "BaPt2S4", "space_group": "P2_1/m", "property": "spin–orbit splittings at the band edges", "method": {"name": "r²SCAN with spin–orbit coupling", "program": "dft", "known_error": "In our tests on 11 semiconductors with no atom heavier than tellurium, r²SCAN's split-off energies were typically 5% under the measured ones (in Carrier and Wei, arXiv:cond-mat/0403409), while its gaps are usually too narrow, and its spin splittings have had only one test against measurement (Sakano et al., arXiv:1205.3005)."}, "notes": ["The bands, and so the gap, were made self-consistent with spin–orbit coupling, with no atom moved.", "The crystal has an inversion, which with time reversal keeps every level twofold, so no band's spins are split.", "Coordinates of k are in the reciprocal axes of the conventional cell.", "The remaining notes are on the crystal's structure and ground state.", "The gap in r²SCAN is typically 20 to 30% too narrow, by our tests."], "values": {"r²SCAN_gap_without_the_coupling_eV": 1.42, "r²SCAN_gap_with_the_coupling_eV": 1.42, "valence_top_at": "near k = (0.31, 0.28, 0.11)", "conduction_bottom_at": "zone-boundary point k = (0.5, 0, −0.5)", "valence_spin_splitting_meV": 0, "valence_spin_splitting_coefficient_α_eV_Å": 0, "conduction_spin_splitting_meV": 0, "conduction_spin_splitting_coefficient_α_eV_Å": 0}, "structure": {"cell": {"a": 6.868, "b": 6.919, "c": 7.087, "beta": 109.72}, "sites": [["Ba", "2e", 0.2799, 0.25, 0.4939], ["Pt", "2a", 0, 0, 0], ["Pt", "2e", 0.5094, 0.25, 0.005], ["S", "2e", 0.0162, 0.25, 0.7861], ["S", "2e", 0.7877, 0.25, 0.5028], ["S", "4f", 0.3605, 0.0037, 0.1334]], "relaxed_in": "r²SCAN", "starting_structure": "a guess, made by putting other elements into another crystal's structure, and relaxing or resizing it with learned potentials"}, "ground_state": {"method": "r²SCAN", "program": "dft", "energy_above_hull_meV_per_atom": 0, "magnetic_order": "none"}, "notes_on_the_results": {"notes": ["Without the coupling, neither edge is a threefold level that lies clear of the other bands, so no split-off energy is given."]}, "run_times": {"this_property": ["r²SCAN+SOC single point with band energies (14 atoms, 36 k-points, with a search for the band edges over many further k-points): 18 s on 16 vCPUs (AMD EPYC)."]}}